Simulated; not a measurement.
{"step": "Co(CH3CH(CH3)NCHCHNC(CH3)CH3)* → Co* + CH3CH(CH3)NCHCHNC(CH3)CH3*", "face": "CoAl(110)", "about": "Part of a network of reactions for the thermal atomic layer deposition of CoAl on itself. The slab was cut from the crystal at rev-vdW-DF2's lattice (a = 2.839 Å), and is 6.2 Å thick, with its lowest 50% of atoms held and Al and Co outermost. It's the face that NiAl and RhAl have lowest in rev-vdW-DF2, and its surface energy is 5% above that of CoAl's own lowest, (210), at the middle of the film's range of chemical potentials. In rev-vdW-DF2's tests of this slab with Cl, CO and an adatom, a finer k-mesh than the energies' moved an energy of adsorption by up to 0.02 eV (0.8%), a wider cell (where the site was the same) by 0.006 eV (0.3%), and more held layers by 0.04 eV (1.9%), where the percentages are of those energies' mean size. The clean slab has no moment in rev-vdW-DF2, but r²SCAN+rVV10 has a magnetic state that is 41 meV an atom lower, which isn't used.", "method": "Plane-wave PAW DFT in our DFT code. rev-vdW-DF2 made the structures and vibrations, from starts that learned potentials proposed, and r²SCAN+rVV10, optB88-vdW and RPBE are single points on those structures. optB88-vdW is close kin to rev-vdW-DF2, so their agreement shows little, and RPBE has no dispersion, so it binds large fragments too weakly. A star marks what is adsorbed. Each fragment is alone in its cell on a clean face, where a film that grows is crowded and rough. Energies are electronic, with no zero-point energy unless they say so. The slab is Al56Co56, with its lowest 56 atoms held, in a cell of 1.60 nm² by 25 Å, with a dipole correction. Its k-mesh is 2×2 shifted for structures and 2×2 shifted for energies, which are extrapolated from a Gaussian smearing of 0.2 eV. Each energy had a search for lower electronic states. rev-vdW-DF2's also tested for a magnet, and the other methods have spin only where it found one. Wavenumbers are with the slab held still, so by the reduced mass the stretch of a bond to one of its atoms is too low, by up to about half where that atom is much the lighter. Reactants and products are each at their lowest found, and apart, from runs that aren't among those timed here. Atoms count as bonded within 1.22 times the sum of their covalent radii plus 0.1 Å, and hollows of different stacking aren't told apart.", "search": "The learned potential PET-MAD began 32 scans, and refined the lowest, which it also tried at 24 other places. Another learned potential climbed from 32 copies of the lowest tops. DFT tried 3 of the lowest paths, and a lower one may exist. Moves between sites and conformers are taken to be faster than the step. One calculator jumped between all these structures, which is the likely cause of any warning on its trajectory's energy.", "known_errors": ["Against 15 barriers of small molecules on Ru, Rh, Ir and NiAl, derived from measurements (three are those of functionals that match molecular beams, one of them RPBE), the mean absolute error was 0.41 eV (46% of the mean size) in rev-vdW-DF2, 0.50 (55%) in r²SCAN+rVV10, 0.35 (39%) in optB88-vdW and 0.16 (18%) in RPBE. On average rev-vdW-DF2 put the 7 from the gas 0.56 eV (77%) too low, the 5 splittings on the surface 0.29 eV (31%) too low and the 3 recombinations 0.28 eV (22%) too high. In rev-vdW-DF2, 29 differences between them of over 0.2 eV (0.87 on average) were 58% off, and 86% had the right sign. So rev-vdW-DF2 missed our pass mark (0.2 eV and 25%, with differences under 50% off and 85% right in sign). RPBE met it. Trends between faces are barely tested. No measured case had a halogen, a precursor or a large ligand, or was on Mo or a silicide.", "In all 26 whole reactions that were checked against tabulated enthalpies (of metal halides, carbonyls and RuO₄), all four methods put the way from the gaseous precursor to the film too far uphill, by a mean 1.6 to 1.9 eV a molecule (47% to 57% of the mean size). Their spread doesn't show this error, and how it's shared among the steps is unknown.", "A random 162 steps were searched again on PET-MAD alone, about three times as hard and from another seed. In rev-vdW-DF2 its top was over 0.1 eV lower (about 14% of a typical barrier) in 24, and that much higher in 11. Only 10 of the lower ones were converged saddles that lead to the products, and those were at most 0.5 eV lower.", "As a test of the program alone, VASP made r²SCAN+rVV10 single points on the same structures for 1099 steps of smaller fragments without spin. Its barriers differed from our DFT code's by a mean 0.004 eV (0.6% of their mean size), and by at most 0.03."], "outcome": "The top is a saddle that was converged on DFT's forces, with a negative curvature along its mode. DFT relaxations from its two sides gave the structures before and after it. Those could stop at 0.05 eV/Å, so either may be a shelf and no true minimum.", "top_above_the_reactants_eV": {"rev-vdW-DF2": 1.08, "optB88-vdW": 1.02, "RPBE": 1.16}, "reaction_energy_eV": {"rev-vdW-DF2": -0.3, "optB88-vdW": -0.23, "RPBE": -0.1, "signs": "too near zero to tell"}, "rates": {"about": "By transition-state theory, at kT/h over the highest in free energy of the top and the two sides, with no tunnelling, diffusion or count of equivalent paths. Where two fragments meet, a constant is per site, and is to be multiplied by both coverages. The adsorbate's atoms vibrate harmonically on a rigid slab, with imaginary modes and those under 50 cm⁻¹ raised to that, which understates the entropy of what is loosely bound.", "°C": [200, 300, 400], "forward": {"rev-vdW-DF2_zero_point_change_to_the_top_eV": -0.05, "rev-vdW-DF2_prefactor_over_the_top_at_300_°C_per_s": "4.5e+12", "log10_rate_constant_per_s": {"rev-vdW-DF2": [1.7, 3.6, 5.0], "r²SCAN+rVV10": [-0.5, 1.8, 3.4], "optB88-vdW": [2.2, 4.1, 5.4], "RPBE": [0.7, 2.8, 4.3], "range": [2.7, 2.3, 2.0], "range_without_RPBE": [2.7, 2.3, 2.0]}}, "backward": {"rev-vdW-DF2_zero_point_change_to_the_top_eV": -0.04, "rev-vdW-DF2_prefactor_over_the_top_at_300_°C_per_s": "2.1e+13", "log10_rate_constant_per_s": {"rev-vdW-DF2": [-0.9, 1.7, 3.4], "r²SCAN+rVV10": [-0.2, 2.2, 3.9], "optB88-vdW": [0.4, 2.7, 4.3], "RPBE": [0.2, 2.6, 4.2], "range": [1.3, 1.0, 0.9], "range_without_RPBE": [1.3, 1.0, 0.9]}}}, "in_rev-vdW-DF2": {"apart": {"Co(CH3CH(CH3)NCHCHNC(CH3)CH3)*": "Co to 2 Al and 1 Co; C to 1 Co; C to 1 Al and 1 Co; N to 1 Co", "Co*": "Co to 2 Al and 2 Co", "CH3CH(CH3)NCHCHNC(CH3)CH3*": "C to 1 Co (×3); N to 1 Al and 1 Co (×2)"}, "along_the_path": {"before": {"eV_against_the_top_on_the_structures_mesh": -0.54, "parting_Co1–N11_Å": 1.88, "bonded": "Co to 2 Al and 2 Co; N to 1 Co; C to 1 Co; C to 1 Al and 1 Co; N to 2 Al"}, "top": {"eV_against_the_top_on_the_structures_mesh": 0.0, "parting_Co1–N11_Å": 2.67, "bonded": "Co to 2 Al and 1 Co; N to 1 Co; C to 1 Co; C to 1 Al and 1 Co; N to 2 Al"}, "after": {"eV_against_the_top_on_the_structures_mesh": -1.05, "parting_Co1–N11_Å": 4.61, "bonded": "Co to 2 Al and 2 Co; N to 1 Co; C to 1 Co; C to 1 Al and 1 Co; N to 2 Al"}}, "at_the_top": {"bonds_to_the_slab_Å": {"Co1–Co(s)": [2.25], "Co1–Al(s)": [2.28, 2.36], "N11–Co(s)": [1.95], "C12–Co(s)": [2.04], "C14–Co(s)": [2.0], "C14–Al(s)": [2.52], "N16–Al(s)": [2.07, 2.07]}, "own_bonds_Å": {"C2–C6": 1.5, "C6–C7": 1.49, "C6–N11": 1.31, "N11–C12": 1.45, "C12–C14": 1.45, "C14–N16": 1.44, "N16–C17": 1.5, "C17–C19": 1.53, "C17–C23": 1.52}, "bader_charge_e": -1.71, "bader_charges_e": {"Co1": -0.47, "C2": 0.01, "C6": 0.56, "C7": -0.01, "N11": -1.15, "C12": 0.1, "C14": 0.15, "N16": -1.42, "C17": 0.32, "C19": 0.01, "C23": 0.01}, "work_function_eV": {"clean": 5.01, "with_it": 3.73}, "d_band_centre_of_the_bonded_atoms_when_clean_eV": -0.72, "moment_of_the_cell_μB": 3.12, "largest_move_of_a_slab_atom_Å": 0.25, "wavenumbers_cm-1": "28 66 71 87 95 101 109 127 152 165 172 185 196 212 216 243 251 269 297 401 405 426 438 479 489 561 601 695 773 808 822 864 880 896 908 917 941 955 1017 1038 1056 1100 1117 1137 1180 1241 1284 1313 1322 1327 1333 1345 1349 1358 1389 1390 1399 1415 1425 1435 1438 1440 1518 2725 2843 2896 2915 2915 2947 2952 2973 2975 2982 2982 2995 3002 3029 3043"}}, "notes": ["Whatever has over nine atoms other than H is in a wider cell than the rest. Each energy is taken against its own cell's clean slab."], "doubts": ["Some of these results are doubtful; see the notes after them."], "notes_on_the_results": {"doubts": ["Co(CH3CH(CH3)NCHCHNC(CH3)CH3)* has a moment, but r²SCAN+rVV10 would make the whole slab a magnet. So that method ran without spin, and its energy includes rev-vdW-DF2's change with spin, of -0.12 eV.", "Co* has a moment, but r²SCAN+rVV10 would make the whole slab a magnet. So that method ran without spin, and its energy includes rev-vdW-DF2's change with spin, of -0.68 eV.", "Co* has a moment in RPBE that differs from rev-vdW-DF2's by over 2 μB, so that energy may include the slab's own magnetism.", "Co* had the program's warning on its electronic state: unconfirmed state.", "On a rigid slab the saddle has no imaginary mode, so its lowest one is left out of the rates.", "The top has a moment, but r²SCAN+rVV10 would make the whole slab a magnet. So that method ran without spin, and its energy includes rev-vdW-DF2's change with spin, of -0.39 eV.", "The top has a moment in RPBE that differs from rev-vdW-DF2's by over 2 μB, so that energy may include the slab's own magnetism.", "The top had the program's warning on its electronic state: unconfirmed state."]}, "run_times": ["a search for a fragment's poses with the learned potential PET-MAD (138 atoms): 834 s on 16 vCPUs (AMD EPYC).", "a search for a step's saddles with the learned potential PET-MAD (138 atoms): 4,285 s on 16 vCPUs (Intel Xeon).", "rev-vdW-DF2 search for a saddle and its ends in our DFT code, with the learned potential PET-MAD choosing the steps, 2 runs (138 atoms): 4,575 to 4,701 s each on 16 vCPUs (AMD EPYC, Intel Xeon).", "rev-vdW-DF2 relaxation of a slab in our DFT code (112 atoms): 90 s on 16 vCPUs (AMD EPYC).", "rev-vdW-DF2 single point on a slab in our DFT code, with a search for lower electronic states, 4 runs (112 to 138 atoms): 39 to 1,144 s each on 16 vCPUs (AMD EPYC).", "r²SCAN+rVV10 single point on a slab in our DFT code, with a search for lower electronic states, 2 runs (112 to 138 atoms): 229 to 327 s each on 16 vCPUs (AMD EPYC, Intel Xeon).", "optB88-vdW single point on a slab in our DFT code, with a search for lower electronic states, 2 runs (112 to 138 atoms): 59 to 5,093 s each on 16 vCPUs (AMD EPYC, Intel Xeon).", "RPBE single point on a slab in our DFT code, with a search for lower electronic states, 2 runs (112 to 138 atoms): 37 to 1,058 s each on 16 vCPUs (AMD EPYC).", "searches for saddles and their ends with a learned potential, and not DFT (138 atoms): 26 s on one shared H100.", "rev-vdW-DF2 force constants of an adsorbate by finite differences in our DFT code, 5 runs (138 atoms): 1,272 to 2,653 s each on 16 vCPUs (AMD EPYC, Intel Xeon)."]}